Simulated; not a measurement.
{"series": "added Br, on bare Ru(0001)", "what_changes": "the coverage", "about": "These values are gathered from the members' own records, and the series may have further members that aren't given here. A pair of members is compared in the methods that have both. The methods disagree on it if two put it in opposite orders, each by more than any stated margin, and it's otherwise too close to tell if one is within that margin. Signs are counted likewise. A percentage is null where the mean size is within the margin. Agreement between methods doesn't show that they're right.", "quantities": [{"quantity": "the mean energy of 1/2 Br₂(g) → Br(surface), in eV", "methods_and_checks": ["r²SCAN+rVV10, on the lowest structures that a search on learned potentials and DFT's relaxations found. A mean or a change counts from the starting surface. RPBE and rev-vdW-DF2 are single points on the r²SCAN+rVV10 structures and lattice, and of those only rev-vdW-DF2 has dispersion. The cell keeps the untreated lattice, so a modified layer can be strained. Energies have no zero-point, thermal or spin–orbit terms, and none is a barrier. Against measurements, r²SCAN+rVV10 overbound atoms on metals by a mean 12% of their bonds (28% for halogens), where RPBE erred by 5%, and its shifts of levels were off by 38%. Both missed our marks."], "members": [{"member": "1.3 per nm², or 1/12 for each (1×1) cell of the unreconstructed face", "note": "The added atoms lie on the surface, and break none of its back bonds.", "r²SCAN+rVV10": -2.75, "RPBE": -1.94, "rev-vdW-DF2": -2.47}, {"member": "4.0 per nm², or 1/4 for each (1×1) cell of the unreconstructed face", "note": "The added atoms lie on the surface, and break none of its back bonds.", "r²SCAN+rVV10": -2.79, "RPBE": -1.94, "rev-vdW-DF2": -2.5}, {"member": "5.3 per nm², or 1/3 for each (1×1) cell of the unreconstructed face", "note": "The added atoms lie on the surface, and break none of its back bonds.", "r²SCAN+rVV10": -2.8, "RPBE": -1.94, "rev-vdW-DF2": -2.52}, {"member": "7.9 per nm², or 1/2 for each (1×1) cell of the unreconstructed face", "note": "The added atoms lie on the surface, and break none of its back bonds.", "r²SCAN+rVV10": -2.26, "RPBE": -1.38, "rev-vdW-DF2": -2.01}, {"member": "11.9 per nm², or 3/4 for each (1×1) cell of the unreconstructed face", "note": "Back bonds broken in the cell: 9. Added atoms that lie beneath a neighbour: 3. Atoms other than H, N, O, S and halogens that lie over 1.2 Å from the starting places that they best match: 1 Ru (up to 5.2 Å; 1 lifted by over 1.5 Å, and at most 3.9). A structure with no broken back bond, and no added atom beneath a neighbour, is within 0.01 eV for each added atom, which is too near to rank.", "r²SCAN+rVV10": -1.61, "RPBE": -0.88, "rev-vdW-DF2": -1.39}, {"member": "15.9 per nm², or 1 for each (1×1) cell of the unreconstructed face", "note": "Back bonds broken in the cell: 17. Added atoms that lie beneath a neighbour: 6. Atoms other than H, N, O, S and halogens that lie over 1.2 Å from the starting places that they best match: 2 Ru (up to 7.3 Å; 2 lifted by over 1.5 Å, and at most 6.4). New bonds among the surface's own atoms: 1 Ru–Ru. Its own record lists a doubt.", "r²SCAN+rVV10": -1.32, "RPBE": -0.72, "rev-vdW-DF2": -1.12}], "agreement": {"margin": 0.03, "all methods": {"on_each_member's_sign": {"agree": 6, "disagree": 0}, "on_each_pair's_order": {"agree": 12, "disagree": 0, "too_close_to_tell": 3}}, "RPBE against r²SCAN+rVV10": {"on_each_member's_sign": {"agree": 6, "disagree": 0}, "on_each_pair's_order": {"agree": 12, "disagree": 0, "too_close_to_tell": 3}, "mean_difference": 0.788, "mean_absolute_difference_as_percent_of_the_mean_size": 35.0, "mean_absolute_difference_in_changes_between_members_as_percent_of_their_mean_size": 16.0}, "rev-vdW-DF2 against r²SCAN+rVV10": {"on_each_member's_sign": {"agree": 6, "disagree": 0}, "on_each_pair's_order": {"agree": 13, "disagree": 0, "too_close_to_tell": 2}, "mean_difference": 0.253, "mean_absolute_difference_as_percent_of_the_mean_size": 11.2, "mean_absolute_difference_in_changes_between_members_as_percent_of_their_mean_size": 5.8}}}, {"quantity": "the change of the work function, in eV", "methods_and_checks": [{"for": ["1.3 per nm², or 1/12 for each (1×1) cell of the unreconstructed face", "4.0 per nm², or 1/4 for each (1×1) cell of the unreconstructed face", "5.3 per nm², or 1/3 for each (1×1) cell of the unreconstructed face", "7.9 per nm², or 1/2 for each (1×1) cell of the unreconstructed face"], "about": "r²SCAN+rVV10, on the lowest structures that a search on learned potentials and DFT's relaxations found. A mean or a change counts from the starting surface. RPBE and rev-vdW-DF2 are single points on the r²SCAN+rVV10 structures and lattice, and of those only rev-vdW-DF2 has dispersion. The cell keeps the untreated lattice, so a modified layer can be strained. Energies have no zero-point, thermal or spin–orbit terms, and none is a barrier. Against measurements, r²SCAN+rVV10 overbound atoms on metals by a mean 12% of their bonds (28% for halogens), where RPBE erred by 5%, and its shifts of levels were off by 38%. Both missed our marks."}, {"for": ["11.9 per nm², or 3/4 for each (1×1) cell of the unreconstructed face", "15.9 per nm², or 1 for each (1×1) cell of the unreconstructed face"], "about": "r²SCAN+rVV10, on the lowest structures that a search on learned potentials and DFT's relaxations found. A mean or a change counts from the starting surface. RPBE and rev-vdW-DF2 are single points on the r²SCAN+rVV10 structures and lattice, and of those only rev-vdW-DF2 has dispersion. The cell keeps the untreated lattice, so a modified layer can be strained. Energies have no zero-point, thermal or spin–orbit terms, and none is a barrier. Against measurements, r²SCAN+rVV10 overbound atoms on metals by a mean 12% of their bonds (28% for halogens), where RPBE erred by 5%, and its shifts of levels were off by 38%. Both missed our marks. A rebuilt layer's shift of levels depends on the structure that its search ended in, which all the methods share. In 76 such layers a second search moved it by a mean 22% (0.24 eV) in r²SCAN+rVV10, and by up to 2 eV, with a change of sign. It moved 78 plain overlayers' shifts by a mean 4%, and seven of those by 0.05 to 0.5 eV."}], "members": [{"member": "1.3 per nm², or 1/12 for each (1×1) cell of the unreconstructed face", "r²SCAN+rVV10": -0.17, "RPBE": -0.16, "rev-vdW-DF2": -0.2}, {"member": "4.0 per nm², or 1/4 for each (1×1) cell of the unreconstructed face", "r²SCAN+rVV10": -0.38, "RPBE": -0.37, "rev-vdW-DF2": -0.48}, {"member": "5.3 per nm², or 1/3 for each (1×1) cell of the unreconstructed face", "r²SCAN+rVV10": -0.46, "RPBE": -0.45, "rev-vdW-DF2": -0.59}, {"member": "7.9 per nm², or 1/2 for each (1×1) cell of the unreconstructed face", "r²SCAN+rVV10": 0.04, "RPBE": 0.0, "rev-vdW-DF2": -0.13}, {"member": "11.9 per nm², or 3/4 for each (1×1) cell of the unreconstructed face", "r²SCAN+rVV10": 1.01, "RPBE": 0.99, "rev-vdW-DF2": 0.81}, {"member": "15.9 per nm², or 1 for each (1×1) cell of the unreconstructed face", "note": "Its own record lists a doubt.", "r²SCAN+rVV10": 1.16, "RPBE": 1.08, "rev-vdW-DF2": 0.83}], "agreement": {"margin": 0.03, "all methods": {"on_each_member's_sign": {"agree": 5, "disagree": 1}, "on_each_pair's_order": {"agree": 14, "disagree": 0, "too_close_to_tell": 1}}, "RPBE against r²SCAN+rVV10": {"on_each_member's_sign": {"agree": 5, "disagree": 0, "too_close_to_tell": 1}, "on_each_pair's_order": {"agree": 15, "disagree": 0}, "mean_difference": -0.0183, "mean_absolute_difference_as_percent_of_the_mean_size": 5.3, "mean_absolute_difference_in_changes_between_members_as_percent_of_their_mean_size": 5.0}, "rev-vdW-DF2 against r²SCAN+rVV10": {"on_each_member's_sign": {"agree": 5, "disagree": 1}, "on_each_pair's_order": {"agree": 14, "disagree": 0, "too_close_to_tell": 1}, "mean_difference": -0.16, "mean_absolute_difference_as_percent_of_the_mean_size": 29.8, "mean_absolute_difference_in_changes_between_members_as_percent_of_their_mean_size": 14.7}}}, {"quantity": "the energy to take off Ru(g), in eV", "methods_and_checks": ["r²SCAN+rVV10. Each value is one local removal from the lowest structure that a search found, with ligands from within 5 Å. What stays behind was only relaxed, so a value is an upper bound, and can jump by several eV between members with the atom that was within reach and how well its hole heals. All the methods share those structures, so their agreement doesn't make such a jump a trend in etching. None has been checked against a measurement. RPBE and rev-vdW-DF2 are single points on the r²SCAN+rVV10 structures and lattice, and of those only rev-vdW-DF2 has dispersion. The cell keeps the untreated lattice, so a modified layer can be strained. Energies have no zero-point, thermal or spin–orbit terms, and none is a barrier."], "members": [{"member": "1.3 per nm², or 1/12 for each (1×1) cell of the unreconstructed face", "note": "Bonds cut: 9 Ru–Ru and 1 Ru–Br.", "r²SCAN+rVV10": 8.36, "RPBE": 7.37, "rev-vdW-DF2": 8.74}, {"member": "4.0 per nm², or 1/4 for each (1×1) cell of the unreconstructed face", "note": "Bonds cut: 9 Ru–Ru and 1 Ru–Br.", "r²SCAN+rVV10": 8.21, "RPBE": 7.17, "rev-vdW-DF2": 8.59}, {"member": "5.3 per nm², or 1/3 for each (1×1) cell of the unreconstructed face", "note": "Bonds cut: 9 Ru–Ru and 1 Ru–Br.", "r²SCAN+rVV10": 8.25, "RPBE": 7.17, "rev-vdW-DF2": 8.62}], "agreement": {"margin": 0.03, "all methods": {"on_each_member's_sign": {"agree": 3, "disagree": 0}, "on_each_pair's_order": {"agree": 2, "disagree": 0, "too_close_to_tell": 1}}, "RPBE against r²SCAN+rVV10": {"on_each_member's_sign": {"agree": 3, "disagree": 0}, "on_each_pair's_order": {"agree": 2, "disagree": 0, "too_close_to_tell": 1}, "mean_difference": -1.04, "mean_absolute_difference_as_percent_of_the_mean_size": 12.5, "mean_absolute_difference_in_changes_between_members_as_percent_of_their_mean_size": 60.0}, "rev-vdW-DF2 against r²SCAN+rVV10": {"on_each_member's_sign": {"agree": 3, "disagree": 0}, "on_each_pair's_order": {"agree": 2, "disagree": 0, "too_close_to_tell": 1}, "mean_difference": 0.377, "mean_absolute_difference_as_percent_of_the_mean_size": 4.6, "mean_absolute_difference_in_changes_between_members_as_percent_of_their_mean_size": 6.7}}}, {"quantity": "the energy to take off RuBr₃(g), in eV", "methods_and_checks": ["r²SCAN+rVV10. Each value is one local removal from the lowest structure that a search found, with ligands from within 5 Å. What stays behind was only relaxed, so a value is an upper bound, and can jump by several eV between members with the atom that was within reach and how well its hole heals. All the methods share those structures, so their agreement doesn't make such a jump a trend in etching. None has been checked against a measurement. RPBE and rev-vdW-DF2 are single points on the r²SCAN+rVV10 structures and lattice, and of those only rev-vdW-DF2 has dispersion. The cell keeps the untreated lattice, so a modified layer can be strained. Energies have no zero-point, thermal or spin–orbit terms, and none is a barrier."], "members": [{"member": "4.0 per nm², or 1/4 for each (1×1) cell of the unreconstructed face", "note": "Bonds cut: 9 Ru–Ru and 8 Ru–Br. It had 1 of its 3 ligands, and took 2 from other atoms.", "r²SCAN+rVV10": 10.24, "RPBE": 7.46, "rev-vdW-DF2": 9.9}, {"member": "5.3 per nm², or 1/3 for each (1×1) cell of the unreconstructed face", "note": "Bonds cut: 9 Ru–Ru and 8 Ru–Br. It had 1 of its 3 ligands, and took 2 from other atoms.", "r²SCAN+rVV10": 10.39, "RPBE": 7.49, "rev-vdW-DF2": 10.03}, {"member": "7.9 per nm², or 1/2 for each (1×1) cell of the unreconstructed face", "note": "Bonds cut: 9 Ru–Ru and 5 Ru–Br. It had 2 of its 3 ligands, and took 1 from other atoms.", "r²SCAN+rVV10": 6.99, "RPBE": 3.99, "rev-vdW-DF2": 6.9}, {"member": "11.9 per nm², or 3/4 for each (1×1) cell of the unreconstructed face", "note": "Bonds cut: 3 Ru–Br. It had 3 of its 3 ligands already.", "r²SCAN+rVV10": 2.26, "RPBE": 0.76, "rev-vdW-DF2": 2.32}, {"member": "15.9 per nm², or 1 for each (1×1) cell of the unreconstructed face", "note": "Bonds cut: 1 Ru–Ru and 3 Ru–Br. It had 3 of its 3 ligands already. Its own record lists a doubt.", "r²SCAN+rVV10": 2.49, "RPBE": 1.38, "rev-vdW-DF2": 2.63}], "agreement": {"margin": 0.03, "all methods": {"on_each_member's_sign": {"agree": 5, "disagree": 0}, "on_each_pair's_order": {"agree": 9, "disagree": 0, "too_close_to_tell": 1}}, "RPBE against r²SCAN+rVV10": {"on_each_member's_sign": {"agree": 5, "disagree": 0}, "on_each_pair's_order": {"agree": 9, "disagree": 0, "too_close_to_tell": 1}, "mean_difference": -2.26, "mean_absolute_difference_as_percent_of_the_mean_size": 34.9, "mean_absolute_difference_in_changes_between_members_as_percent_of_their_mean_size": 21.6}, "rev-vdW-DF2 against r²SCAN+rVV10": {"on_each_member's_sign": {"agree": 5, "disagree": 0}, "on_each_pair's_order": {"agree": 10, "disagree": 0}, "mean_difference": -0.118, "mean_absolute_difference_as_percent_of_the_mean_size": 3.1, "mean_absolute_difference_in_changes_between_members_as_percent_of_their_mean_size": 5.8}}}, {"quantity": "the energy to take off RuBr₄(g), in eV", "methods_and_checks": ["r²SCAN+rVV10. Each value is one local removal from the lowest structure that a search found, with ligands from within 5 Å. What stays behind was only relaxed, so a value is an upper bound, and can jump by several eV between members with the atom that was within reach and how well its hole heals. All the methods share those structures, so their agreement doesn't make such a jump a trend in etching. None has been checked against a measurement. RPBE and rev-vdW-DF2 are single points on the r²SCAN+rVV10 structures and lattice, and of those only rev-vdW-DF2 has dispersion. The cell keeps the untreated lattice, so a modified layer can be strained. Energies have no zero-point, thermal or spin–orbit terms, and none is a barrier."], "members": [{"member": "5.3 per nm², or 1/3 for each (1×1) cell of the unreconstructed face", "note": "Bonds cut: 9 Ru–Ru and 11 Ru–Br. It had 1 of its 4 ligands, and took 3 from other atoms.", "r²SCAN+rVV10": 11.82, "RPBE": 8.2, "rev-vdW-DF2": 10.93}, {"member": "7.9 per nm², or 1/2 for each (1×1) cell of the unreconstructed face", "note": "Bonds cut: 9 Ru–Ru and 7 Ru–Br. It had 1 of its 4 ligands, and took 3 from other atoms.", "r²SCAN+rVV10": 8.7, "RPBE": 4.89, "rev-vdW-DF2": 8.04}, {"member": "11.9 per nm², or 3/4 for each (1×1) cell of the unreconstructed face", "note": "Bonds cut: 3 Ru–Br. It had 4 of its 4 ligands already.", "r²SCAN+rVV10": 1.89, "RPBE": -0.44, "rev-vdW-DF2": 1.56}, {"member": "15.9 per nm², or 1 for each (1×1) cell of the unreconstructed face", "note": "Bonds cut: 1 Ru–Ru and 3 Ru–Br. It had 4 of its 4 ligands already. Its own record lists a doubt.", "r²SCAN+rVV10": 2.82, "RPBE": 1.2, "rev-vdW-DF2": 2.49}], "agreement": {"margin": 0.03, "all methods": {"on_each_member's_sign": {"agree": 3, "disagree": 1}, "on_each_pair's_order": {"agree": 6, "disagree": 0}}, "RPBE against r²SCAN+rVV10": {"on_each_member's_sign": {"agree": 3, "disagree": 1}, "on_each_pair's_order": {"agree": 6, "disagree": 0}, "mean_difference": -2.85, "mean_absolute_difference_as_percent_of_the_mean_size": 45.1, "mean_absolute_difference_in_changes_between_members_as_percent_of_their_mean_size": 22.0}, "rev-vdW-DF2 against r²SCAN+rVV10": {"on_each_member's_sign": {"agree": 4, "disagree": 0}, "on_each_pair's_order": {"agree": 6, "disagree": 0}, "mean_difference": -0.552, "mean_absolute_difference_as_percent_of_the_mean_size": 8.8, "mean_absolute_difference_in_changes_between_members_as_percent_of_their_mean_size": 5.6}}}, {"quantity": "the energy to take off RuBr₂(g), in eV", "methods_and_checks": ["r²SCAN+rVV10. Each value is one local removal from the lowest structure that a search found, with ligands from within 5 Å. What stays behind was only relaxed, so a value is an upper bound, and can jump by several eV between members with the atom that was within reach and how well its hole heals. All the methods share those structures, so their agreement doesn't make such a jump a trend in etching. None has been checked against a measurement. RPBE and rev-vdW-DF2 are single points on the r²SCAN+rVV10 structures and lattice, and of those only rev-vdW-DF2 has dispersion. The cell keeps the untreated lattice, so a modified layer can be strained. Energies have no zero-point, thermal or spin–orbit terms, and none is a barrier."], "members": [{"member": "11.9 per nm², or 3/4 for each (1×1) cell of the unreconstructed face", "note": "Bonds cut: 3 Ru–Br. It had 2 of its 2 ligands already.", "r²SCAN+rVV10": 2.33, "RPBE": 1.52, "rev-vdW-DF2": 2.67}, {"member": "15.9 per nm², or 1 for each (1×1) cell of the unreconstructed face", "note": "Bonds cut: 1 Ru–Ru and 3 Ru–Br. It had 2 of its 2 ligands already. Its own record lists a doubt.", "r²SCAN+rVV10": 2.77, "RPBE": 2.04, "rev-vdW-DF2": 3.14}], "agreement": {"margin": 0.03, "all methods": {"on_each_member's_sign": {"agree": 2, "disagree": 0}, "on_each_pair's_order": {"agree": 1, "disagree": 0}}, "RPBE against r²SCAN+rVV10": {"on_each_member's_sign": {"agree": 2, "disagree": 0}, "on_each_pair's_order": {"agree": 1, "disagree": 0}, "mean_difference": -0.77, "mean_absolute_difference_as_percent_of_the_mean_size": 30.2, "mean_absolute_difference_in_changes_between_members_as_percent_of_their_mean_size": 18.2}, "rev-vdW-DF2 against r²SCAN+rVV10": {"on_each_member's_sign": {"agree": 2, "disagree": 0}, "on_each_pair's_order": {"agree": 1, "disagree": 0}, "mean_difference": 0.355, "mean_absolute_difference_as_percent_of_the_mean_size": 13.9, "mean_absolute_difference_in_changes_between_members_as_percent_of_their_mean_size": 6.8}}}]}